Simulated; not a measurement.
{"formula": "K3NaNp2Te6", "space_group": "C2/m", "property": "band gap", "method": {"name": "HSE06, without phonons or spin–orbit coupling", "program": "dft", "known_error": "We have no test on such magnets, and in our tests on four magnetic dioxides of actinides HSE06 missed the measured gap by 0.3 eV on average."}, "notes": ["Whether the gap is direct is judged in the zone of the magnetic cell, which is twice as large as the crystal's primitive cell and folds its bands.", "Spin–orbit coupling, which is left out, splits a partly filled f shell, and may change this gap markedly.", "The remaining notes are on the crystal's structure and ground state.", "A partly filled 5f shell has several states in r²SCAN, and a calculation can end in one that is up to 0.1 eV per atom above the lowest, with another gap and another ranking of the magnetic orders.", "The ground state's moments on neptunium are the spins alone, without the orbital moments that spin–orbit coupling brings. The real moments on neptunium, and their order, may be quite different, or they may vanish.", "r²SCAN+rVV10 can choose the wrong magnetic order, or give one to a crystal that really has none."], "caution": "The crystal's structure or ground state is in some doubt; see the notes after the results.", "structure": {"cell": {"a": 7.874, "b": 13.629, "c": 8.445, "beta": 108.02}, "sites": [["K", "2a", 0, 0, 0], ["K", "4g", 0, 0.3417, 0], ["Na", "2d", 0, 0.5, 0.5], ["Np", "4h", 0, 0.1677, 0.5], ["Te", "4i", 0.2186, 0, 0.7088], ["Te", "8j", 0.2476, 0.3237, 0.7132]], "relaxed_in": "r²SCAN+rVV10", "starting_structure": "a calculated one from the Alexandria database"}, "values": {"band_gap_eV": 1.68, "gap_type": "indirect, but nearly direct", "least_direct_gap_eV": 1.7, "band_gap_with_spin_orbit_eV": null}, "ground_state": {"method": "r²SCAN+rVV10", "program": "dft", "energy_above_hull_meV_per_atom": 0, "band_gap_eV": 0.95, "band_gap_with_spin_orbit_eV": 0.82, "magnetic_order": "antiferromagnetic"}, "notes_on_the_results": {"notes": ["HSE06 with spin–orbit coupling isn't set up here for magnets. The change that the coupling makes in r²SCAN+rVV10 would leave a gap of 1.54 eV, but what it does to this partly filled shell there needn't hold in HSE06.", "The remaining notes are on the crystal's structure and ground state.", "The ground state's band edges weren't searched for again with spin–orbit coupling, so its gap with that may be too wide."]}, "run_times": {"this_property": ["HSE06 single point with band energies, with its SCF unconverged (24 atoms, 8 k-points, bands at 4 k-points, spin-polarised): 4.6 min on 32 vCPUs (Intel Xeon).", "HSE06 single point with band energies, 2 runs (24 atoms, 8 k-points, bands at 4 k-points, spin-polarised): 31 to 52 min each on 32 vCPUs (Intel Xeon).", "PBEsol+U single point, 2 runs (24 atoms, 4 k-points, spin-polarised): 20 s to 9.4 min each on 4 vCPUs (AMD EPYC).", "PBEsol+U search for the lowest filling of the orbitals (24 atoms, 4 k-points, spin-polarised, light settings): 6.4 min on 4 vCPUs (AMD EPYC).", "Together these used 48 vCPU-hours."]}}